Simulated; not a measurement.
{"formula": "LaMg2Pd2Ga2", "space_group": "R-3m", "property": "electric field gradients and quadrupole couplings", "method": {"name": "r²SCAN", "program": "our DFT code", "known_error": "In our tests on 74 crystals, 83 quadrupole couplings of various elements lay typically 10% from the measured ones, and within 25% four times in five, though small ones can be far off."}, "notes": ["The gradients are for atoms at rest. Vzz is the tensor's principal value of largest size. A coupling is the size of eQVzz/h, for the isotope's tabulated quadrupole moment Q (Stone, IAEA, INDC(NDS)-0833, 2021).", "The gradient at Pd is what is left of large parts that cancel. In our repeats of gradients over 0.3 × 10²¹ V/m² that passed our other checks, our DFT code's and VASP's sizes differed by over a quarter at 3 of 36 sites of Pd and 12 of 55 of Pt."], "caution": "Some of these results are doubtful; see the notes after them.", "structure": {"cell": {"a": 4.449, "c": 24.732}, "sites": [["La", "3a", 0, 0, 0], ["Mg", "6c", 0, 0, 0.1358], ["Pd", "6c", 0, 0, 0.2462], ["Ga", "6c", 0, 0, 0.4172]], "relaxed_in": "r²SCAN", "starting_structure": "a calculated one from the Alexandria database"}, "values": {"sites": {"La": {"Vzz_1e21_V_per_m2": -3.04, "asymmetry": 0.0, "isotope": "139La", "quadrupole_coupling_size_MHz": 15.2, "highest_NQR_line_MHz": 3.25}, "Mg": {"Vzz_1e21_V_per_m2": 0.1, "asymmetry": 0.0, "isotope": "25Mg", "quadrupole_coupling_size_MHz": 0.503, "highest_NQR_line_MHz": 0.151}, "Pd": {"Vzz_1e21_V_per_m2": 9.9, "asymmetry": 0.0, "isotope": "105Pd", "quadrupole_coupling_size_MHz": 158, "highest_NQR_line_MHz": 47.4}, "Ga": {"Vzz_1e21_V_per_m2": 11.7, "asymmetry": 0.0, "Vzz_axis": "along c", "isotope": "69Ga", "quadrupole_coupling_size_MHz": 48.5, "highest_NQR_line_MHz": 24.3}}}, "ground_state": {"method": "r²SCAN", "program": "our DFT code", "energy_above_hull_meV_per_atom": 96, "magnetic_order": "none"}, "notes_on_the_results": {"notes": ["By Löwdin's projections, Ga's p orbital along the axis of Vzz holds 0.78 electrons, and the two across it 0.98 each on average. These counts move charge from anions to cations, so they compare only between sites with like neighbours, and to about 0.03 electron. In our tests an imbalance of under 0.2 electron followed the gradient poorly.", "At La, Mg and Pd, a coarser mesh of k-points may change the gradient by up to a quarter, or by 0.04 × 10²¹ V/m² where it is small."]}, "run_times": {"this_property": ["Our DFT code, r²SCAN single point with electric field gradients (7 atoms, 2,916 k-points): 14 s on 16 vCPUs (AMD EPYC).", "Our DFT code, r²SCAN single point with electric field gradients (7 atoms, 1,372 k-points): 19 s on 4 vCPUs (AMD EPYC).", "Our DFT code, r²SCAN single point (7 atoms, 722 k-points): 22 s on 4 vCPUs (AMD EPYC).", "Together these used 6.5 vCPU-minutes."]}}